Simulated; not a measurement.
{"formula": "BaYAuSe3", "space_group": "Cmcm", "property": "relaxed structure and formation energy", "method": {"name": "r²SCAN+rVV10", "program": "dft", "known_error": "On compounds with a large volume per atom in our tests, it missed measured formation enthalpies by 0.06 eV per atom and volumes by 1.7% on average. Its competing phases and elements may have used any of our builds. Put on one zero, their energies agreed within 0.13 meV per atom in nine of ten, but about one magnetic run in fifty ended in another state."}, "notes": ["The values with spin–orbit coupling rest on a further run, with no atom moved. All the others leave it out.", "The hull is built from a list of measured and predicted phases of these elements, in the same method. Most of those were relaxed by a learned potential and then loosely by DFT, which in a few left the potential's cell as it was.", "In our tests the cohesive energies of 22 transition metals missed by 0.4 eV per atom on average, and a compound carries its elements' errors in proportion.", "A label such as Se1 counts that element's sites, in the structure's order.", "The formation energy is relative to bcc Ba, hcp Y (ferromagnetic in r²SCAN+rVV10, unlike the real metal; the moments lower that metal by about 40 meV per Y atom), fcc Au and trigonal Se.", "Our list of phases has no other structure of this formula, so none was compared.", "The gap in r²SCAN+rVV10 is typically 20 to 30% too narrow, by our tests."], "caution": "Some of these results are doubtful; see the notes after them.", "values": {"formation_energy_eV_per_atom": -1.753, "energy_above_hull_meV_per_atom": 16, "cohesive_energy_eV_per_atom": 4.83, "band_gap_eV": 1.5, "gap_is_direct": false, "least_direct_gap_eV": 1.72, "density_g_per_cm3": 6.92, "volume_Å3_per_atom": 26.4, "magnetic_order": "none", "formation_energy_with_spin_orbit_eV_per_atom": -1.75, "band_gap_with_spin_orbit_eV": 1.45, "least_direct_gap_with_spin_orbit_eV": 1.67, "dimensions_of_bonding": 3, "is_polar": false, "nearest_neighbours_Å": {"Au–Se": 2.58, "Y–Se": 2.89, "Ba–Se": 3.23}, "neighbours": {"Ba": "8 Se (2 at 3.23, 4 at 3.38 and 2 at 3.56 Å)", "Y": "6 Se (2 at 2.89 and 4 at 2.92 Å) and 4 Au at 3.44 Å [YSe₆ octahedron, angles 85 to 95°]", "Au": "4 Se (2 at 2.58 and 2 at 2.66 Å) and 4 Y at 3.44 Å [AuSe₄ tetrahedron, angles 105 to 113°]", "Se1": "2 Au at 2.66 Å, 2 Y at 2.89 Å and 2 Ba at 3.23 Å", "Se2": "1 Au at 2.58 Å, 2 Y at 2.92 Å and 3 Ba (2 at 3.38 and 1 at 3.56 Å)"}, "shortest_distances_of_other_pairs_Å": {"Ba–Au": 3.65}, "lowest_mixture_of_other_formulas": [{"formula": "BaY2Se4", "space_group": "Pnma", "share_of_atoms": 0.583, "formation_energy_eV_per_atom": -2.323, "structure_is_from": "the Materials Project"}, {"formula": "AuSe", "space_group": "C2/m", "share_of_atoms": 0.167, "formation_energy_eV_per_atom": -0.088, "structure_is_from": "the Materials Project"}, {"formula": "BaSe", "space_group": "Fm-3m", "share_of_atoms": 0.167, "formation_energy_eV_per_atom": -2.395, "structure_is_from": "the Materials Project"}, {"formula": "Au", "share_of_atoms": 0.083}], "energy_above_that_mixture_meV_per_atom": 16}, "structure": {"cell": {"a": 4.213, "b": 14.101, "c": 10.664}, "sites": [["Ba", "4c", 0, 0.2481, 0.25], ["Y", "4a", 0, 0, 0], ["Au", "4c", 0, 0.5368, 0.25], ["Se", "4c", 0, 0.9213, 0.25], ["Se", "8f", 0, 0.3615, 0.5485]], "relaxed_in": "r²SCAN+rVV10", "before_relaxation": {"source": "a calculated one from the Alexandria database", "space_group": "Cmcm", "cell": {"a": 4.262, "b": 14.331, "c": 10.794}, "sites": [["Ba", "4c", 0, 0.2466, 0.25], ["Y", "4a", 0, 0, 0], ["Au", "4c", 0, 0.535, 0.25], ["Se", "4c", 0, 0.9204, 0.25], ["Se", "8f", 0, 0.3631, 0.5491]]}}, "notes_on_the_results": {"notes": ["A learned potential took the relaxation's first steps, and DFT finished it. Its relaxation looked for no distortion of lower symmetry, except any that an order of spins or orbitals brings. A separate calculation of its harmonic phonons, in the same method, gave an imaginary mode. That may mean that the crystal would distort at 0 K. These values are for the structure as given.", "Through its 8 Se, Ba shares faces with 2 Ba, edges with 4 Ba, 6 Y and 3 Au, and corners with 4 Y and 4 Au. Through its 6 Se, Y shares edges with 6 Ba, 2 Y and 4 Au, and corners with 4 Ba and 2 Y (Y–Se–Y 135°). Through its 4 Se, Au shares edges with 3 Ba and 4 Y, and corners with 4 Ba and 2 Au (Au–Se–Au 105°).", "The relaxed crystal is itself among the listed phases, one built by analogy with a form of BaGdAuSe₃.", "No moments survive from a start with parallel spins.", "The band gap is indirect, from Γ to the zone-boundary point k = (0, 1, 0). The least direct gap lies at a point near k = (0, 0.5, 0). Here k is in the reciprocal axes of the conventional cell."]}, "run_times": {"relaxation_and_ground_state": ["The learned potential PET-MAD, first guess at the structure, which DFT may not use (12 atoms): 12 s on 4 vCPUs (AMD EPYC).", "r²SCAN+rVV10 single point, 3 runs (12 atoms): from 10 s (24 k-points) to 23 s (48 k-points, spin-polarised) on 4 vCPUs (AMD EPYC), summing to 54 s.", "r²SCAN+rVV10 relaxation (12 atoms, 48 k-points, 6 steps): 12 s on 16 vCPUs (AMD EPYC).", "r²SCAN+rVV10 single point with band energies (12 atoms, 48 k-points, bands at 52 k-points): 14 s on 16 vCPUs (AMD EPYC).", "r²SCAN+rVV10 single point with band energies (12 atoms, 48 k-points, bands at 16 k-points): 14 s on 4 vCPUs (AMD EPYC).", "r²SCAN+rVV10+SOC single point with band energies (12 atoms, 24 k-points, bands at 9 k-points): 17 s on 16 vCPUs (AMD EPYC).", "Together these used 17 vCPU-minutes."]}}